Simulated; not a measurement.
{"formula": "Mg14NbBi", "space_group": "P-6m2", "property": "relaxed structure and formation energy", "method": {"name": "r²SCAN", "program": "dft", "known_error": "On alloys and other crystals with few anions or none in our tests, it missed measured formation enthalpies by 0.05 eV per atom and volumes by 1.5% on average. Its competing phases and elements may have used any of our builds. Put on one zero, their energies agreed within 0.13 meV per atom in nine of ten, but about one magnetic run in fifty ended in another state."}, "notes": ["A learned potential took the relaxation's first steps, and DFT finished it. No distortion of lower symmetry was looked for, except any that an order of spins or orbitals brings, so the crystal may be unstable against one.", "The values with spin–orbit coupling rest on a further run, with no atom moved and the spins started along c. All the others leave it out.", "The hull is built from a list of measured and predicted phases of these elements, in the same method. Most of those were relaxed by a learned potential and then loosely by DFT, which in a few left the potential's cell as it was.", "In our tests the cohesive energies of 22 transition metals missed by 0.4 eV per atom on average, and a compound carries its elements' errors in proportion.", "Without spin–orbit coupling, which lowers free atoms of Tl, Pb, Bi and Po, the cohesive energy is too high.", "The states at the Fermi level are averaged over about 0.1 eV.", "A label such as Mg1 counts that element's sites, in the structure's order.", "The formation energy is relative to hcp Mg, bcc Nb and rhombohedral Bi.", "The relaxed crystal is itself among the listed phases, one from the Materials Project.", "r²SCAN can give a metal moments that are too large, or that the real one lacks, and can choose the wrong order."], "caution": "Some of these results are doubtful; see the notes after them.", "structure": {"cell": {"a": 6.346, "c": 10.245}, "sites": [["Mg", "2g", 0, 0, 0.2481], ["Mg", "3j", 0.8325, 0.1675, 0], ["Mg", "3k", 0.8337, 0.1663, 0.5], ["Mg", "6n", 0.4968, 0.5032, 0.2419], ["Nb", "1c", "1/3", "2/3", 0], ["Bi", "1d", "1/3", "2/3", 0.5]], "relaxed_in": "r²SCAN", "before_relaxation": {"source": "a calculated one from the Alexandria database", "space_group": "P-6m2", "cell": {"a": 6.377, "c": 10.242}, "sites": [["Mg", "2g", 0, 0, 0.2496], ["Mg", "3j", 0.8332, 0.1668, 0], ["Mg", "3k", 0.8331, 0.1669, 0.5], ["Mg", "6n", 0.4962, 0.5038, 0.2403], ["Nb", "1c", "1/3", "2/3", 0], ["Bi", "1d", "1/3", "2/3", 0.5]]}}, "values": {"formation_energy_eV_per_atom": 0.043, "energy_above_hull_meV_per_atom": 94, "cohesive_energy_eV_per_atom": 2.0, "band_gap_eV": 0.0, "states_at_fermi_level_per_eV_per_atom": 0.5, "unenhanced_sommerfeld_coefficient_mJ_per_K2_per_mol_of_atoms": 1.19, "density_g_per_cm3": 2.98, "volume_Å3_per_atom": 22.33, "magnetic_order": "antiferromagnetic", "kind_of_order_is_decided_in_this_method": true, "net_moment_μB_per_formula_unit": 0.0, "formation_energy_with_spin_orbit_eV_per_atom": 0.048, "band_gap_with_spin_orbit_eV": 0.0, "states_at_fermi_level_with_spin_orbit_per_eV_per_atom": 0.5, "dimensions_of_bonding": 3, "is_polar": false, "nearest_neighbours_Å": {"Mg–Nb": 3.06, "Mg–Mg": 3.09, "Mg–Bi": 3.17}, "neighbours": {"Mg1": "12 Mg (3 at 3.14, 3 at 3.16 and 6 at 3.17 Å) [anticuboctahedron]", "Mg2": "10 Mg at 3.09 to 3.19 Å and 2 Nb at 3.17 Å [anticuboctahedron]", "Mg3": "10 Mg at 3.16 to 3.23 Å and 2 Bi at 3.17 Å [anticuboctahedron]", "Mg4": "1 Nb at 3.06 Å, 10 Mg at 3.09 to 3.23 Å and 1 Bi at 3.20 Å [anticuboctahedron]", "Nb": "12 Mg (6 at 3.06 and 6 at 3.17 Å) [anticuboctahedron]", "Bi": "12 Mg (6 at 3.17 and 6 at 3.20 Å) [anticuboctahedron]"}, "lowest_mixture_of_other_formulas": [{"formula": "Mg", "share_of_atoms": 0.781}, {"formula": "Mg3Bi2", "space_group": "Ia-3", "share_of_atoms": 0.156, "formation_energy_eV_per_atom": -0.324, "structure_is_from": "the Materials Project"}, {"formula": "Nb", "share_of_atoms": 0.062}], "energy_above_that_mixture_meV_per_atom": 94}, "notes_on_the_results": {"notes": ["Learned potentials relaxed some other structures of this formula and put them higher, and DFT didn't calculate them, so one may still be lower. The nearest is in space group Amm2, and is estimated to lie about 10 meV per atom higher.", "A non-collinear magnetic order, of which none was calculated, is likely to be lower.", "In its magnetic order, a distortion shifts atoms by up to 0.02 Å, which is averaged out in the structure that is given."]}, "run_times": {"relaxation_and_ground_state": ["The learned potential PET-MAD, first guess at the structure, which DFT may not use (16 atoms): 8 s on 4 vCPUs (AMD EPYC).", "r²SCAN single point, 4 runs (16 atoms): from 13 s (144 k-points, light settings) to 39 s (144 k-points, spin-polarised, light settings) on 4 vCPUs, summing to 89 s.", "r²SCAN single point, 7 runs (spin-polarised): from 30 s (32 atoms, 72 k-points, light settings) to 3.0 min (32 atoms, 288 k-points) on 16 vCPUs, summing to 8.2 min.", "r²SCAN relaxation, 3 runs (spin-polarised): from 30 s (16 atoms, 144 k-points, 4 steps) to 85 s (32 atoms, 72 k-points, 5 steps) on 16 vCPUs (Intel Xeon), summing to 2.6 min.", "r²SCAN relaxation (32 atoms, 72 k-points, spin-polarised, 4 steps): 21 min on 32 vCPUs (Intel Xeon).", "r²SCAN single point, 2 runs (32 atoms, 288 k-points, spin-polarised): 14 to 20 min each on 32 vCPUs (Intel Xeon).", "r²SCAN single point with band energies (32 atoms, 288 k-points, bands at 73 k-points, spin-polarised): 3.6 min on 16 vCPUs (Intel Xeon).", "r²SCAN single point with density of states (32 atoms, 45 k-points, 360-point k-mesh for the density of states, spin-polarised): 90 s on 16 vCPUs (Intel Xeon).", "r²SCAN+SOC single point with density of states (32 atoms, 45 k-points, 360-point k-mesh for the density of states): 3.7 min on 16 vCPUs (Intel Xeon).", "Together these used 35 vCPU-hours."]}}